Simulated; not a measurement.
{"formula": "SbPO2Cl6", "space_group": "P2_1/c", "property": "electric field gradients and quadrupole couplings", "method": {"name": "r²SCAN+rVV10", "program": "dft", "known_error": "In our tests on 74 crystals, 83 quadrupole couplings of various elements lay typically 10% from the measured ones, and within 25% four times in five, though small ones can be far off."}, "notes": ["The gradients are for atoms at rest. Vzz is the tensor's principal value of largest size. A coupling is the size of eQVzz/h, for the isotope's tabulated quadrupole moment Q (Stone, IAEA, INDC(NDS)-0833, 2021). A site's number counts its element's sites in the structure's order.", "Spin–orbit coupling is left out, which can move the gradients at and beside Sb. In our tests it moved some heavy elements' by next to nothing, and Bi's in Bi₂Se₃ by over half.", "The remaining notes are on the crystal's structure and ground state.", "In a crystal of molecules, the gap in r²SCAN+rVV10 was typically 35 to 45% narrower than by G₀W₀ in our tests."], "caution": "Some of these results are doubtful; see the notes after them.", "values": {"sites": {"Sb": {"Vzz_1e21_V_per_m2": -11.9, "asymmetry": 0.42, "isotope": "121Sb", "quadrupole_coupling_size_MHz": 156, "highest_NQR_line_MHz": 45.5}, "P": {"Vzz_1e21_V_per_m2": 3.24, "asymmetry": 1.0}, "O1": {"Vzz_1e21_V_per_m2": 12.2, "asymmetry": 0.26, "isotope": "17O", "quadrupole_coupling_size_MHz": 7.53, "highest_NQR_line_MHz": 2.23}, "O2": {"Vzz_1e21_V_per_m2": 12.0, "asymmetry": 0.3, "isotope": "17O", "quadrupole_coupling_size_MHz": 7.43, "highest_NQR_line_MHz": 2.19}, "Cl1": {"Vzz_1e21_V_per_m2": 26.6, "asymmetry": 0.02, "Vzz_axis": "towards a neighbouring Sb", "isotope": "35Cl", "quadrupole_coupling_size_MHz": 52.5, "highest_NQR_line_MHz": 26.3}, "Cl2": {"Vzz_1e21_V_per_m2": 26.8, "asymmetry": 0.07, "Vzz_axis": "towards a neighbouring Sb", "isotope": "35Cl", "quadrupole_coupling_size_MHz": 53.0, "highest_NQR_line_MHz": 26.5}, "Cl3": {"Vzz_1e21_V_per_m2": 30.1, "asymmetry": 0.02, "Vzz_axis": "towards a neighbouring P", "isotope": "35Cl", "quadrupole_coupling_size_MHz": 59.5, "highest_NQR_line_MHz": 29.7}, "Cl4": {"Vzz_1e21_V_per_m2": 28.5, "asymmetry": 0.01, "Vzz_axis": "towards a neighbouring Sb", "isotope": "35Cl", "quadrupole_coupling_size_MHz": 56.3, "highest_NQR_line_MHz": 28.2}, "Cl5": {"Vzz_1e21_V_per_m2": 29.9, "asymmetry": 0.0, "Vzz_axis": "towards a neighbouring P", "isotope": "35Cl", "quadrupole_coupling_size_MHz": 59.0, "highest_NQR_line_MHz": 29.5}, "Cl6": {"Vzz_1e21_V_per_m2": 26.2, "asymmetry": 0.01, "Vzz_axis": "towards a neighbouring Sb", "isotope": "35Cl", "quadrupole_coupling_size_MHz": 51.8, "highest_NQR_line_MHz": 25.9}}}, "structure": {"cell": {"a": 8.545, "b": 11.162, "c": 10.818, "beta": 108.53}, "sites": [["Sb", "4e", 0.1941, 0.0399, 0.2338], ["P", "4e", 0.1972, 0.5978, 0.4558], ["O", "4e", 0.0184, 0.6242, 0.3815], ["O", "4e", 0.228, 0.4981, 0.5555], ["Cl", "4e", 0.0406, 0.6374, 0.7105], ["Cl", "4e", 0.1351, 0.0936, 0.4233], ["Cl", "4e", 0.2955, 0.7498, 0.5372], ["Cl", "4e", 0.3183, 0.2217, 0.2169], ["Cl", "4e", 0.3192, 0.5533, 0.3349], ["Cl", "4e", 0.4463, 0.5554, 0.8375]], "relaxed_in": "r²SCAN+rVV10", "starting_structure": "a calculated one from the Materials Project"}, "ground_state": {"method": "r²SCAN+rVV10", "program": "dft", "energy_above_hull_meV_per_atom": 0, "magnetic_order": "none"}, "notes_on_the_results": {"notes": ["By Löwdin's projections, Cl3's p orbital along the axis of Vzz holds 1.40 electrons, and the two across it 1.91 each on average; Cl4's p orbital along the axis of Vzz holds 1.47 electrons, and the two across it 1.95 each on average; Cl5's p orbital along the axis of Vzz holds 1.40 electrons, and the two across it 1.91 each on average. These counts move charge from anions to cations, so they compare only between sites with like neighbours, and to about 0.03 electron. In our tests such counts followed large changes of a gradient, but not always those of about 10%.", "Where the asymmetry is near 1, Vzz's sign and axis say little."]}, "run_times": {"this_property": ["r²SCAN+rVV10 single point with electric field gradients (40 atoms, 48 k-points): 22 s on 16 vCPUs (AMD EPYC).", "r²SCAN+rVV10 single point (40 atoms, 48 k-points): 82 s on 16 vCPUs (Intel Xeon).", "Together these used 28 vCPU-minutes."]}}